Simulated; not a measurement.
{"formula": "YAgAl", "space_group": "C2/m", "property": "optical response and colour of a metal", "method": {"name": "r²SCAN", "program": "dft", "known_error": "In our tests on 21 metals, its reflectance near 633 nm missed the measured one by 4 percentage points in the median, but by 19 to 28 in copper, TiN and AuAl₂, and in an earlier test by 38 in VN."}, "notes": ["The spectrum is that of independent particles, without local fields or spin–orbit coupling. The free electrons' damping isn't calculated, but taken as 0.1 eV. The transitions between bands are smeared by 0.1 eV, and their lifetimes, which would smooth peaks and dips, are left out.", "A reflectance is a flat surface's at normal incidence, and the colour is that of its mirror reflection in daylight. They and ε are means over polarisations. The film is free-standing and has that mean ε, and the sunlight is AM1.5G. The sphere is far smaller than the wavelength, and a value for a range is a mean over photon energy.", "r²SCAN puts the filled d bands of Ag too high, so any transitions from them begin too low, in a true metal by some tenths of an eV.", "The lowest plasmon is taken as the first energy at which ε₁ rises through zero with an ε₂ under 2, or under 5 if that zero is sharp. The strongest peak of energy loss can lie far higher. Over 8 eV ε₁ often grazes zero, so the plasmon can be many eV wide, and another zero could have counted. Its energy hasn't been tested against measurement."], "caution": "The crystal's structure or ground state is in some doubt; see the notes after the results.", "values": {"unscreened_plasma_energy_of_free_electrons_eV": 3.85, "least_unscreened_plasma_energy_over_polarisations_eV": 3.14, "polarisation_of_plasmon_and_onset": "in the direction in which the crystal conducts best", "lowest_plasmon_eV": 12.69, "interband_onset_eV": null, "reflectance_percent": {"450 nm": 43, "550 nm": 51, "633 nm": 55, "650 nm": 56}, "permittivity_at_633_nm": {"ε1": -5.2, "ε2": 13}, "interband_ε2": {"0.5 eV": 59, "0.75 eV": 45, "1 eV": 40, "1.25 eV": 28, "1.5 eV": 20, "2 eV": 12, "3 eV": 7.9, "5 eV": 7.8}, "plasmonic_quality_−ε1/ε2_at_633_nm": 0.42, "colour_CIELAB": {"L*": 77, "a*": 0, "b*": 9, "C*": 9}, "sunlight_absorbed_by_an_opaque_piece_percent": 41, "daylight_through_a_10_nm_film_percent": 37, "width_of_hyperbolic_range_eV": 0.0, "absorption_of_a_small_sphere_in_water_um2_per_um3": {"400 to 700 nm": 25, "700 to 1350 nm": 6.1}, "mean_interband_ε2_from_800_to_2500_nm": 37}, "structure": {"cell": {"a": 10.516, "b": 4.533, "c": 7.219, "beta": 131.37}, "sites": [["Y", "4i", 0.0404, 0, 0.2963], ["Ag", "4i", 0.3277, 0, 0.2764], ["Al", "4i", 0.3389, 0, 0.8909]], "relaxed_in": "r²SCAN", "starting_structure": "a calculated one from the Alexandria database"}, "ground_state": {"method": "r²SCAN", "program": "dft", "energy_above_hull_meV_per_atom": 26, "magnetic_order": "none"}, "notes_on_the_results": {"notes": ["The free electrons' plasma energy is 3.85 eV (4.3 along b, 4.0 at 6° from a and 3.1 nearly perpendicular to the ab plane). The plasmon is given for light polarised in the direction in which the crystal conducts best. That polarisation's ε₁ first rises through zero at 1.97 eV, but with an ε₂ of 8.5 that is too damped to count as a plasmon. The lowest zero that is sharp, or has little loss, is the plasmon at 12.69 eV.", "Up to 8 eV, the mean ε₂ of the transitions between bands has a local peak of 9.4 at 4.0 eV. For light polarised in the direction in which the crystal conducts best, the ε₂ of the transitions between bands is already over 1 at 0.3 eV, the lowest energy that is looked at, so no onset is given. A clear window, in which it stays under 1 just above the plasmon, is looked for only where the plasmon lies under 5 eV.", "At 633 nm, by axis, ε is −11 + 12i at 20° from c, −4.9 + 17i at 61° from a and −0.13 + 8.5i along b. Depending on the polarisation, the reflectance runs from 40 to 68%, a contrast of 28 points.", "The absorption of a small sphere of it in water has no strong, clear peak between 0.5 and 5 eV, but rises to 62 μm² per μm³ by 5 eV. The sphere's plasmon needs ε₁ near −3.5 and a small ε₂.", "From 1.97 eV to 3.64 eV, ε₁ is negative for one polarisation and positive for another, and that is the widest of several such stretches. But to count as hyperbolic it has to be larger in size than ε₂ in both, and no such range is 0.05 eV wide. Within that stretch it comes nearest at 3.31 eV, where ε is −2.3 + 5.5i at 5° from a and 3.5 + 8.6i along b.", "The remaining notes are on the crystal's structure and ground state.", "The crystal lies 26 meV per atom above another structure of this formula, one built by analogy with a form of CeAgGa, in space group Imm2."]}, "run_times": {"this_property": ["r²SCAN single point with independent-particle optics (6 atoms, 480 k-points, 240-point k-mesh for the optics, 82 bands, k·p interpolation between the k-points): 2.0 min on 4 vCPUs (Intel Xeon)."]}}